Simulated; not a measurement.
{"formula": "Y3NiTe", "space_group": "C2/m", "property": "magnetic moments under pressure", "method": {"name": "r²SCAN+rVV10, from cells of slightly less and more volume with the shape and atoms relaxed, at 0 K", "program": "dft", "known_error": "In our tests of r²SCAN on three strongly magnetic metals, the net moment's fall with pressure was within 12% of the measured one in two of them, but three times too small in YFe₂, and in 29 crystals whose d ln m/d ln V was 1 or more, another meta-GGA found no magnetic order in half, and typically differed by a factor of two in the rest."}, "notes": ["The values leave out spin–orbit coupling."], "caution": "The crystal's structure or ground state is in some doubt; see the notes after the results.", "values": {"log_moment_slope_with_log_volume": 2.84, "hydrostatic_bulk_modulus_GPa": 59.6}, "structure": {"cell": {"a": 15.402, "b": 3.959, "c": 8.432, "beta": 91.91}, "sites": [["Y", "4i", 0.0405, 0, 0.2107], ["Y", "4i", 0.2548, 0, 0.7762], ["Y", "4i", 0.3931, 0, 0.4574], ["Ni", "4i", 0.2047, 0, 0.4283], ["Te", "4i", 0.3861, 0, 0.0709]], "relaxed_in": "r²SCAN+rVV10", "starting_structure": "a calculated one from the Alexandria database"}, "ground_state": {"method": "r²SCAN+rVV10", "program": "dft", "energy_above_hull_meV_per_atom": 35, "magnetic_order": "antiferromagnetic", "kind_of_order_is_decided_in_this_method": false}, "notes_on_the_results": {"notes": ["With 2% less and more volume (steps of 0.02 in ln V), and the shape and atoms relaxed, in the same magnetic order, the pressure changes by +1.24 and −1.14 GPa, which is a bulk modulus of 59.6 GPa. Each 1% of volume changes a by 0.28%, b by 0.40% and c by 0.32%, and the angles too.", "The integral of the spin density's size, which is 0.15 μB per atom, changes by −5.60% when squeezed and by +5.77% when stretched, so d ln m/d ln V is 2.84.", "The remaining notes are on the crystal's structure and ground state.", "The magnetic order is undecided, since the lowest states are too close to rank with confidence. DFT often gives a metal weak moments that the real one lacks, so this one's may not be real."]}, "run_times": {"this_property": ["r²SCAN+rVV10 relaxation in a fixed cell, 7 runs (20 atoms, 225 k-points, spin-polarised): from 2.1 min (1 step) to 5.8 min (5 steps) on 16 vCPUs (AMD EPYC), summing to 26 min."]}}